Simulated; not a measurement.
{"material": "amorphous SiO₂/largely crystalline HfO₂ with an oxide layer of 50% Tm and 50% Zr", "family": "dipole layers between amorphous silica and largely crystalline hafnia", "design": {"dopant": "Tm", "codopant": "Zr", "share": 50}, "added_cations_1e14_per_cm2": {"Tm": 3.63, "Zr": 3.63}, "method": "Learned potentials made this structure. NEP89 quenched the two films, and PET-MAD relaxed them, and then, with every mass set to 25 u, melted the middle of the stack at 5000 K, held it at 3200 K for 4.5 ps, cooled it to 1400 K in 9 ps and then to 100 K, and relaxed it. r²SCAN in our DFT code at 500 eV (PAW, Γ point, dipole correction) then relaxed it for up to 12 steps, towards 0.12 eV/Å. Atoms tagged 0 stayed where the potentials put them, and those tagged 2 moved as one body. The undoped stacks' and crystalline oxides' values were calculated beforehand in our DFT code, with the same PAW files. A threshold shift is the vacuum step of a blank, which is the same stack with a layer of HfO₂, less this stack's. The learned potential is poor for open 4f shells, so it melted Lu in place of Tm, and only the DFT relaxation tells the two apart. There Tm is trivalent, with its 4f electrons held in the core, so their levels are left out of the gap.", "check_against_measurements": "This method missed its check: for six elements, differences between mean shifts were 0.32 V off, where 0.25 was allowed and predicting no change gives 0.44. That supports a large change's direction, and not its size. The other quantities are unchecked. No measured shift was compared for Tm. No measured shift was compared for Zr.", "limits": "There is no silicon channel, gate metal or fixed charge, and the layer was put at the interface by hand. The potentials have no explicit long-range electrostatics. PET-MAD's energies favour large dipoles more than r²SCAN's do, so it probably exaggerates differences between layers. The slab's free faces can set its gap. The melt's height is fixed by an assumed volume for each oxide, which the added thickness mostly repeats.", "note": "This is one small glass. Its step scatters from glass to glass by 0.6 to 1.2 V, depending on the layer, so only the mean of many is a prediction. A state's shares are as our DFT code divides it among the atoms, and another division would give other shares.", "caution": "Some of these results are doubtful; see the notes after them.", "zero_of_the_shifts": "The blank only adds HfO₂ to HfO₂, which should shift nothing, yet its vacuum step lies 0.26 ± 0.05 V from that of the stack with no layer, for an unknown cause. So the zero of these shifts is unsure by about that much, and those from the blank were mostly more negative than the measured ones. This layer's mean shift is negative from the blank and positive from the stack with no layer, so the calculation doesn't show which way it moves a threshold.", "threshold_shift_of_all_cells_V": {"mean": -0.135, "standard_error": 0.071, "cells": 128, "mean_from_the_stack_with_no_layer": 0.13}, "r2SCAN": {"vacuum_step_hafnia_less_silica_eV": -2.322, "slab_gap_eV": 3.886, "highest_filled_state_shares": {"O": 0.94, "Si": 0.01, "Hf": 0.0, "Zr": 0.03, "Tm": 0.01}, "lowest_empty_state_shares": {"O": 0.4, "Si": 0.0, "Hf": 0.6, "Zr": 0.0, "Tm": 0.0}, "threshold_shift_V": 1.406, "largest_force_left_eV_per_angstrom": 0.07, "dopants": {"Tm": {"effective_coordination_number": 4.93, "oxygen_bond_angstrom": 2.21, "share_of_its_oxygens_on_Si": 0.44, "share_of_its_oxygens_on_Hf": 0.38}, "Zr": {"effective_coordination_number": 4.96, "oxygen_bond_angstrom": 2.074, "share_of_its_oxygens_on_Si": 0.29, "share_of_its_oxygens_on_Hf": 0.47}}, "Si_O_Si_bridges": 40, "oxygens_on_one_Si": 16, "O_O_bonds": 0}, "structure_from_the_learned_potentials": {"cell_angstrom": [10.5, 10.5, 30.0], "elements": "O O O O O O O O O O Si O O Si O Si O Si Si Si O O Si O Si Si O O O O O O O O O Si Si Si Si O O O O Si Si Si Si O O O O O O Si O Si Si Si O Si Si O O O Si O O O O O O O O O Hf O O Hf O O O O Hf Hf O Hf Hf O O O O O O O Hf Hf Hf O O O Hf O O O O Hf O O O O O Hf Hf O O O O Hf O O O Hf Hf O O Hf Hf O O O Hf O Hf O O Hf Hf O Hf O Hf O O O O Zr Tm O Tm Tm O O O O O O O O O Zr Tm Zr O O Zr O", "tags": "1111110101100110011011001100011111101000000011001010110101000101010000002122121222221111211211111221122111122212122222112121221122222111112122111111111111111111111111", "positions_angstrom": [[0.618, 3.843, 13.716], [2.426, 6.372, 12.66], [9.494, 10.33, 11.245], [1.418, 0.419, 10.272], [10.116, 4.772, 11.341], [8.666, 3.233, 12.906], [4.453, 9.65, 7.186], [10.033, 0.602, 13.822], [8.537, 1.467, 6.738], [8.632, 6.85, 11.394], [3.62, 5.728, 11.832], [7.376, 3.233, 5.424], [0.946, 4.693, 7.426], [3.831, 2.745, 12.735], [5.834, 0.082, 11.014], [6.876, 3.673, 9.348], [5.668, 2.308, 6.95], [5.923, 0.61, 12.546], [1.62, 1.997, 10.654], [7.638, 4.477, 6.466], [7.586, 4.657, 10.404], [6.966, 2.12, 9.829], [7.037, 1.801, 6.21], [3.736, 7.984, 9.245], [9.948, 1.549, 19.767], [10.433, 10.314, 9.947], [4.227, 7.091, 6.838], [0.634, 2.072, 7.018], [2.06, 8.692, 7.32], [8.618, 8.918, 13.088], [4.035, 4.352, 12.611], [3.376, 5.525, 10.183], [7.522, 0.757, 12.998], [0.38, 2.331, 11.63], [9.787, 6.727, 13.926], [10.15, 5.696, 7.45], [8.563, 7.312, 12.964], [1.544, 3.213, 7.756], [5.978, 0.838, 9.597], [6.539, 0.26, 5.833], [0.088, 8.867, 9.152], [5.784, 6.479, 8.815], [7.687, 3.846, 7.964], [4.573, 2.698, 8.075], [3.343, 7.081, 16.078], [4.517, 6.69, 9.855], [0.469, 8.68, 7.57], [9.09, 5.178, 6.325], [4.902, 6.76, 11.457], [5.279, 3.87, 8.99], [5.021, 10.368, 13.598], [10.352, 9.984, 6.794], [3.031, 2.231, 11.412], [9.006, 10.449, 12.794], [9.738, 0.863, 8.925], [10.172, 3.548, 12.428], [5.798, 6.813, 7.208], [8.974, 5.535, 10.482], [4.536, 1.378, 9.031], [9.944, 0.983, 7.324], [3.575, 8.362, 7.656], [7.328, 6.87, 13.912], [6.461, 5.6, 6.379], [3.079, 2.185, 14.064], [6.073, 9.755, 7.049], [5.442, 2.223, 12.64], [9.519, 5.755, 8.943], [6.605, 8.215, 6.897], [3.15, 3.108, 7.415], [6.627, 10.364, 8.465], [1.504, 2.949, 9.343], [10.481, 7.232, 7.053], [4.667, 1.325, 22.758], [10.208, 0.463, 16.662], [1.165, 8.046, 24.148], [1.162, 9.3, 22.565], [9.858, 2.662, 20.99], [6.414, 5.462, 23.047], [8.06, 1.991, 15.896], [1.167, 6.575, 22.76], [6.413, 4.087, 24.518], [8.161, 9.302, 22.565], [9.914, 5.464, 23.048], [4.666, 2.795, 24.149], [1.213, 4.991, 18.944], [1.202, 3.751, 20.502], [7.941, 3.477, 20.543], [10.121, 5.242, 20.948], [8.164, 6.578, 22.758], [2.275, 0.198, 15.919], [5.5, 7.79, 19.354], [1.168, 4.049, 22.568], [6.423, 4.337, 17.556], [1.022, 7.531, 18.756], [4.672, 3.916, 16.763], [1.225, 9.011, 20.336], [2.839, 1.078, 18.885], [2.916, 1.647, 24.575], [2.914, 4.088, 24.526], [7.987, 4.561, 15.352], [9.882, 6.343, 19.26], [9.91, 1.648, 24.575], [2.916, 6.899, 24.576], [6.403, 5.15, 20.824], [9.871, 0.102, 20.572], [2.726, 6.35, 19.23], [4.355, 10.138, 18.632], [6.414, 9.339, 24.523], [8.165, 1.33, 22.749], [4.665, 6.577, 22.756], [2.902, 10.491, 20.843], [9.912, 0.212, 23.048], [4.666, 3.825, 20.513], [6.413, 6.896, 24.574], [9.914, 6.898, 24.574], [4.67, 9.301, 22.563], [4.662, 4.05, 22.567], [2.914, 0.213, 23.048], [2.877, 5.136, 20.965], [0.914, 2.007, 19.224], [1.164, 1.325, 22.765], [4.622, 9.234, 20.445], [4.666, 8.046, 24.147], [8.711, 2.095, 18.868], [2.915, 9.339, 24.516], [8.164, 2.796, 24.144], [5.352, 8.7, 17.325], [6.198, 2.579, 20.41], [8.164, 4.054, 22.562], [6.419, 1.645, 24.572], [8.164, 8.047, 24.149], [9.913, 4.09, 24.519], [6.417, 0.21, 23.047], [2.932, 7.888, 20.537], [1.5, 10.052, 18.651], [6.535, 5.974, 18.825], [8.181, 9.072, 20.311], [4.422, 5.078, 18.863], [1.164, 2.798, 24.152], [6.431, 10.044, 20.927], [2.915, 5.46, 23.052], [9.909, 9.34, 24.52], [9.978, 8.057, 20.635], [3.525, 7.404, 17.692], [3.064, 2.641, 20.268], [8.261, 6.774, 15.713], [0.927, 9.234, 16.715], [6.152, 10.244, 16.39], [4.26, 0.761, 15.317], [1.16, 5.861, 14.157], [6.654, 7.122, 17.048], [1.807, 7.362, 15.648], [8.018, 7.208, 19.512], [8.366, 4.713, 19.061], [4.384, 8.236, 15.616], [5.434, 2.841, 15.308], [3.709, 2.314, 17.504], [8.012, 9.837, 18.535], [0.074, 3.252, 16.454], [7.319, 2.959, 14.347], [0.83, 1.732, 15.107], [8.862, 3.717, 17.065], [9.084, 8.609, 16.149], [3.669, 5.485, 15.892], [8.308, 10.447, 16.678], [9.422, 5.883, 17.187]]}, "structure_after_r2SCAN": {"cell_angstrom": [10.5, 10.5, 30.0], "elements": "O O O O O O O O O O Si O O Si O Si O Si Si Si O O Si O Si Si O O O O O O O O O Si Si Si Si O O O O Si Si Si Si O O O O O O Si O Si Si Si O Si Si O O O Si O O O O O O O O O Hf O O Hf O O O O Hf Hf O Hf Hf O O O O O O O Hf Hf Hf O O O Hf O O O O Hf O O O O O Hf Hf O O O O Hf O O O Hf Hf O O Hf Hf O O O Hf O Hf O O Hf Hf O Hf O Hf O O O O Zr Tm O Tm Tm O O O O O O O O O Zr Tm Zr O O Zr O", "tags": "1111110101100110011011001100011111101000000011001010110101000101010000002122121222221111211211111221122111122212122222112121221122222111112122111111111111111111111111", "positions_angstrom": [[0.495, 3.681, 13.649], [2.364, 6.281, 12.544], [9.441, 10.273, 11.191], [1.416, 0.367, 10.242], [10.099, 4.786, 11.356], [8.573, 3.12, 12.669], [4.453, 9.65, 7.186], [9.983, 0.559, 13.726], [8.537, 1.467, 6.738], [8.617, 6.892, 11.277], [3.594, 5.652, 11.755], [7.376, 3.233, 5.424], [0.946, 4.693, 7.426], [3.791, 2.673, 12.687], [5.813, 0.006, 10.966], [6.876, 3.673, 9.348], [5.668, 2.308, 6.95], [5.862, 0.53, 12.487], [1.602, 1.944, 10.599], [7.638, 4.477, 6.466], [7.58, 4.661, 10.4], [6.961, 2.119, 9.848], [7.037, 1.801, 6.21], [3.736, 7.984, 9.245], [9.889, 1.303, 19.504], [10.419, 10.296, 9.926], [4.227, 7.091, 6.838], [0.634, 2.072, 7.018], [2.06, 8.692, 7.32], [8.538, 8.885, 13.054], [3.99, 4.279, 12.559], [3.369, 5.488, 10.108], [7.461, 0.701, 12.949], [0.322, 2.267, 11.519], [9.719, 6.667, 13.783], [10.15, 5.696, 7.45], [8.497, 7.291, 12.844], [1.544, 3.213, 7.756], [5.978, 0.838, 9.597], [6.539, 0.26, 5.833], [0.088, 8.867, 9.152], [5.784, 6.479, 8.815], [7.687, 3.846, 7.964], [4.573, 2.698, 8.075], [3.267, 6.943, 15.805], [4.505, 6.675, 9.832], [0.469, 8.68, 7.57], [9.09, 5.178, 6.325], [4.87, 6.697, 11.442], [5.279, 3.87, 8.99], [4.972, 10.312, 13.554], [10.352, 9.984, 6.794], [2.994, 2.154, 11.381], [8.945, 10.401, 12.72], [9.738, 0.863, 8.925], [10.094, 3.457, 12.314], [5.798, 6.813, 7.208], [8.965, 5.532, 10.452], [4.536, 1.378, 9.031], [9.944, 0.983, 7.324], [3.575, 8.362, 7.656], [7.257, 6.788, 13.745], [6.461, 5.6, 6.379], [3.032, 2.097, 14.016], [6.073, 9.755, 7.049], [5.393, 2.145, 12.546], [9.519, 5.755, 8.943], [6.605, 8.215, 6.897], [3.15, 3.108, 7.415], [6.627, 10.364, 8.465], [1.504, 2.949, 9.343], [10.481, 7.232, 7.053], [4.622, 1.051, 22.462], [10.184, 0.309, 16.429], [1.12, 7.772, 23.851], [1.117, 9.026, 22.268], [9.821, 2.419, 20.719], [6.368, 5.188, 22.751], [8.017, 1.852, 15.707], [1.122, 6.301, 22.464], [6.368, 3.813, 24.221], [8.116, 9.028, 22.268], [9.869, 5.19, 22.751], [4.621, 2.521, 23.853], [1.176, 4.757, 18.671], [1.175, 3.482, 20.19], [7.901, 3.234, 20.25], [10.076, 4.987, 20.669], [8.119, 6.304, 22.461], [2.334, 0.239, 16.214], [5.436, 7.586, 19.072], [1.122, 3.775, 22.271], [6.412, 4.198, 17.28], [0.984, 7.292, 18.49], [4.63, 3.847, 16.516], [1.199, 8.752, 20.101], [2.716, 0.821, 18.366], [2.871, 1.373, 24.279], [2.869, 3.814, 24.23], [7.984, 4.423, 15.114], [9.839, 6.125, 19.014], [9.864, 1.374, 24.278], [2.871, 6.625, 24.279], [6.344, 4.905, 20.537], [9.808, -0.124, 20.348], [2.682, 6.115, 18.951], [4.274, 9.926, 18.321], [6.369, 9.065, 24.227], [8.12, 1.056, 22.453], [4.619, 6.303, 22.46], [2.837, 10.228, 20.569], [9.867, -0.062, 22.752], [4.602, 3.545, 20.198], [6.368, 6.622, 24.278], [9.869, 6.624, 24.277], [4.625, 9.027, 22.266], [4.616, 3.776, 22.27], [2.869, -0.061, 22.751], [2.843, 4.868, 20.672], [0.838, 1.755, 18.927], [1.118, 1.051, 22.468], [4.55, 9.042, 20.146], [4.621, 7.772, 23.851], [8.644, 1.87, 18.619], [2.87, 9.065, 24.22], [8.119, 2.522, 23.847], [5.304, 8.488, 17.046], [6.159, 2.34, 20.123], [8.119, 3.78, 22.265], [6.374, 1.371, 24.276], [8.118, 7.773, 23.852], [9.868, 3.816, 24.223], [6.372, -0.064, 22.751], [2.909, 7.629, 20.262], [1.346, 9.8, 18.449], [6.484, 5.787, 18.587], [8.146, 8.855, 20.045], [4.374, 4.864, 18.562], [1.119, 2.524, 23.856], [6.376, 9.813, 20.64], [2.87, 5.186, 22.756], [9.864, 9.066, 24.224], [9.935, 7.813, 20.376], [3.467, 7.207, 17.42], [3.02, 2.393, 19.852], [8.23, 6.607, 15.518], [0.797, 9.009, 16.555], [6.14, 10.07, 16.21], [4.3, 0.748, 15.31], [1.076, 5.721, 13.999], [6.598, 6.927, 16.799], [1.736, 7.29, 15.411], [7.97, 7.003, 19.245], [8.333, 4.507, 18.803], [4.33, 8.07, 15.343], [5.426, 2.74, 15.109], [3.789, 2.208, 17.223], [8.064, 9.666, 18.3], [0.044, 3.116, 16.344], [7.276, 2.81, 14.131], [0.811, 1.68, 15.001], [8.782, 3.563, 16.847], [9.072, 8.444, 15.994], [3.521, 5.34, 15.59], [8.281, 10.312, 16.448], [9.405, 5.71, 16.959]]}, "notes_on_the_results": {"known_limit": "Where our DFT code holds a lanthanide's 4f shell in the core, it uses pslibrary's PAW files with an added f projector. That projector was set by agreement with VASP, so a repeat in VASP isn't wholly independent. "}, "run_times": ["melt and quench of 2 cells with the learned potential PET-MAD, 64 runs (166 atoms): 2,627 to 6,850 s each on 4 vCPUs (AMD EPYC, Intel Xeon).", "r²SCAN relaxation in our DFT code, 128 runs (166 atoms): 137 to 1,995 s each on 16 vCPUs (AMD EPYC, Intel Xeon).", "HSE06 single point in our DFT code, 4 runs (166 atoms): 693 to 1,357 s each on 16 vCPUs (AMD EPYC, Intel Xeon)."]}